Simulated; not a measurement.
{"what": "The passage of one Nb atom through graphene with a divacancy rebuilt as three pentagons and three heptagons.", "series": ["Metals through graphene with a divacancy rebuilt as three pentagons and three heptagons (the metal changes)", "Nb through openings in graphene (the opening changes)"], "method": "Plane-wave PAW DFT in our DFT code, with a smooth cutoff about 390 eV, Gaussian smearing of 0.05 eV, a dipole correction and a search for lower electronic states at each minimum and top. Structures, and every value that names no other method, are from r²SCAN+rVV10 on a shifted 2×2 k-mesh, at its own lattice constant. The values of HSE06+rVV10, rev-vdW-DF2, RPBE are single points at those structures, and not their own minima or saddles. HSE06's rVV10 has our DFT code's own fitted damping. RPBE has no dispersion. Each value under energies includes the change that r²SCAN+rVV10 gave on a shifted 4×4 k-mesh. The periodic cell is neutral, with one guest, and the sheet free-standing, with no substrate, metal film or field. Energies are static, with no zero-point or thermal terms, and with collinear spin and no spin–orbit coupling.", "search": "The learned potential PET-MAD-S 1.6 proposed the structures: it dropped the atom on up to ten spots of each face (or of one, where they're alike) and put it at 16 random places in the sheet, all within 2.3 Å of the defect's middle, and relaxed 15 ways through, of which 1 had its minima relaxed in DFT. The minima and tops given here were then relaxed in r²SCAN+rVV10, with every atom free and the cell fixed, the tops by a climbing elastic band. The atom was also dropped into the widest channel in r²SCAN+rVV10 itself. The path is the lowest over all those hops, which may be joined through copies by symmetry. Hops that looked far lower than the highest weren't climbed. No path was tried on which the atom stays behind in place of one of the sheet's, so a lower route may exist. The landings and the path were chosen on the coarser k-mesh. In choosing the deepest minimum, one more within 0.15 eV of the lowest was also compared on the finer one.", "lab_check": "The barriers are unchecked, as we found no measured one for a metal's passage through a known opening. Against related measurements, mostly on supported sheets or bulk crystals, r²SCAN+rVV10 missed two of our marks. Taking a top under the free atom's energy plus 0.3 eV as passable, it gave 4 of 5 reported outcomes (3 of them inferred with DFT's help), but not the only one that was blocked, Au at bilayer silica. For K on graphene it gave a binding 46% (0.46 eV) stronger, and a height just over 7% lower, than those on graphite, against marks of 25% and 7%. It met our marks on 6 bond lengths in graphene's holes (1.2% off on average; 4 are EXAFS fits of N-doped carbon powders) and on adatoms' sites and magnetism (5 of 6 right, but not Co's site).", "known_errors": "The search can miss a lower path or minimum. A second one, with other random starts and twice the effort, moved 5 of 58 random cases' barriers by over 0.1 eV: one down by 0.4 eV (53%), and four up by 8 to 14%. Another learned potential led DFT to a barrier over 0.1 eV lower in 2 of 27 (by 4 to 5%), and to such a deeper minimum in 1 of 28 (by 7% of its binding). Cells about twice as large moved 10 barriers by 0.05 eV on average (1.5% of their mean, but 45% of the smallest), and their binding energies by up to 7%, though the cases that depend most on the k-mesh weren't among them. In 4 cases VASP, on the same structures, differed by up to 0.02 eV in the barrier (at most 8%) and up to 0.13 eV in the binding energy (29% of that one).", "definitions": "A minimum counts if the guest has pulled none of the sheet's atoms from its place and lies within 3.1 Å of the defect's axis, or else only where no other was found. A landing is the lowest such one that an atom dropped from that side relaxed into, which can lie within the sheet, or at which the proposed paths stopped at over 0.5 Å from the middle on that side, if the way from there has the same top. A barrier is the path's top over that landing, so it leaves out the energy to get away again afterwards. The binding energy is the free atom's and the empty sheet's, less that of the deepest minimum that counts, which needn't lie on the path. A height is over the sheet's middle plane, as that lies about the atom. The solid metal is bcc Nb.", "empty_sheet": {"cell": "C70", "unstrained_lattice_constant_A": 2.455, "faces_are_alike": true, "widest_straight_channel_radius_to_the_nuclei_A": 1.59, "buckling_A": 0.01, "cell_moment_muB": {"r²SCAN+rVV10": 0.0, "HSE06+rVV10": 0.0, "rev-vdW-DF2": 0.0, "RPBE": 0.0}, "about_the_moments": "On the finer k-mesh r²SCAN+rVV10 gives the cell 0.72 μB, so these moments, and the splitting of any levels, come partly from the coarser one.", "work_function_of_the_upper_face_eV": 4.74, "about": "This is the lowest form that was found from starts near the plain cut. One whose atoms have hopped to other sites could be lower."}, "free_atom_moment_muB": {"r²SCAN+rVV10": 5.0, "HSE06+rVV10": 5.0, "rev-vdW-DF2": 5.0, "RPBE": 5.0}, "energies": {"barrier_from_above_eV": {"r²SCAN+rVV10": 3.21, "HSE06+rVV10": 3.62, "rev-vdW-DF2": 3.21, "RPBE": 3.3}, "binding_energy_eV": {"r²SCAN+rVV10": 3.31, "HSE06+rVV10": 3.64, "rev-vdW-DF2": 3.69, "RPBE": 2.81}, "top_over_the_free_atom_eV": {"r²SCAN+rVV10": -0.1, "HSE06+rVV10": -0.02, "rev-vdW-DF2": -0.48, "RPBE": 0.48}, "deepest_minimum_over_the_solid_metal_eV": {"r²SCAN+rVV10": 3.45}, "top_over_the_solid_metal_eV": {"r²SCAN+rVV10": 6.66}, "deepest_minimum_over_an_adatom_on_the_perfect_sheet_eV": {"r²SCAN+rVV10": -2.07, "HSE06+rVV10": -2.44, "rev-vdW-DF2": -2.22, "RPBE": -2.09}, "top_over_an_adatom_on_the_perfect_sheet_eV": {"r²SCAN+rVV10": 1.14, "HSE06+rVV10": 1.18, "rev-vdW-DF2": 0.99, "RPBE": 1.21}}, "agreement": {"barrier_from_above": "The 4 functionals span 0.41 eV (13% of r²SCAN+rVV10's value), and agree on the sign.", "binding_energy": "The 4 functionals span 0.88 eV (27% of r²SCAN+rVV10's value), and agree on the sign.", "top_over_the_free_atom": "The 4 functionals span 0.96 eV (960% of r²SCAN+rVV10's value), and differ in sign."}, "rates": {"about": "log₁₀ of the passages a second of an atom at the upper landing, by Arrhenius's law with an assumed, and not calculated, attempt frequency of 10¹³ per second. It leaves out getting away on the far side, and the atom's leaving by easier ways.", "at_100_C": {"r²SCAN+rVV10": -30.4, "HSE06+rVV10": -35.9, "rev-vdW-DF2": -30.4, "RPBE": -31.6, "spread_in_decades": 5.5}, "at_400_C": {"r²SCAN+rVV10": -11.0, "HSE06+rVV10": -14.1, "rev-vdW-DF2": -11.0, "RPBE": -11.7, "spread_in_decades": 3.1}}, "landing_from_above": {"height_A": 1.53, "nearest_neighbours_A": {"C": [2.24, 2.24, 2.28, 2.29, 2.36, 2.42, 2.42]}, "guest_hirshfeld_moment_muB": 1.4, "guest_bader_charge_e": 1.29, "largest_move_of_a_sheet_atom_A": 0.14, "cell_moment_muB": {"r²SCAN+rVV10": 1.0, "HSE06+rVV10": 1.0, "rev-vdW-DF2": 1.0, "RPBE": 1.0}, "work_function_of_the_upper_face_eV": 3.69}, "top_of_the_path": {"height_A": 0.37, "nearest_neighbours_A": {"C": [1.94, 2.06, 2.1, 2.2, 2.42, 2.58]}, "guest_hirshfeld_moment_muB": 0.9, "guest_bader_charge_e": 1.69, "sheet_bonds_opened": ["C–C from 1.52 to 2.93 Å", "C–C from 1.49 to 3.41 Å"], "largest_move_of_a_sheet_atom_A": 1.88, "cell_moment_muB": {"r²SCAN+rVV10": 1.06, "HSE06+rVV10": 3.0, "rev-vdW-DF2": 1.14, "RPBE": 1.23}, "about_the_moments": "On the finer k-mesh r²SCAN+rVV10 gives the cell 2.41 μB, so these moments, and the splitting of any levels, come partly from the coarser one.", "work_function_of_the_upper_face_eV": 4.63, "energy_of_bending_the_sheet_alone_eV": 9.6}, "path": {"about": "From above to below, in r²SCAN+rVV10, without the finer mesh. Energies count from the landing from above, and the images' include the smearing's entropy.", "steps": [{"minimum_eV": 0.0, "height_A": 1.53, "nearest_neighbours_A": {"C": [2.24, 2.24, 2.28, 2.29, 2.36, 2.42, 2.42]}}, {"hop": "not climbed, as it looked far lower than the highest"}, {"minimum_eV": 0.75, "height_A": 1.15, "nearest_neighbours_A": {"C": [1.99, 2.0, 2.0, 2.08, 2.46]}}, {"hop": "climbed", "top_eV": 3.26, "images_height_A": [1.15, 1.02, 0.37, -0.32, -0.99], "images_eV": [0.75, 0.98, 3.25, 2.68, 2.2], "images_cell_moment_muB": [0.0, 0.0, 1.1, 1.0, 1.0]}, {"minimum_eV": 2.2, "height_A": -0.99, "nearest_neighbours_A": {"C": [1.92, 2.12, 2.13, 2.16, 2.57]}}, {"hop": "climbed", "top_eV": 2.21, "images_height_A": [-0.99, -1.03, -1.16, -1.16, -1.15], "images_eV": [2.2, 2.21, 1.57, 0.94, 0.75], "images_cell_moment_muB": [1.0, 1.0, 0.0, 0.0, 0.0]}, {"minimum_eV": 0.75, "height_A": -1.15, "nearest_neighbours_A": {"C": [1.99, 2.0, 2.0, 2.08, 2.46]}}, {"hop": "not climbed, as it looked far lower than the highest"}, {"minimum_eV": 0.0, "height_A": -1.53, "nearest_neighbours_A": {"C": [2.24, 2.24, 2.28, 2.29, 2.36, 2.42, 2.42]}}], "crosses_this_far_from_the_axis_A": 0.8}, "structures": {"about": "Cartesian positions in Å, from r²SCAN+rVV10, of the guest and of 24 of the sheet's atoms about its way.", "cell": [[14.728, 0.0, 0.0], [-7.364, 12.755, 0.0], [0.0, 0.0, 14.0]], "empty": ["C -1.27 3.60 0.00", "C -0.17 2.70 0.00", "C 2.36 -2.65 0.00", "C 3.62 -3.43 0.00", "C 2.42 -1.20 0.00", "C 2.42 1.20 0.00", "C 3.75 0.69 0.00", "C 1.12 3.37 0.00", "C 2.36 2.65 0.00", "C 3.75 -0.70 0.00", "C -3.47 0.72 0.00", "C -2.48 -2.90 0.00", "C -1.27 -3.59 0.00", "C -3.48 -0.72 0.00", "C -2.25 -1.50 0.00", "C -2.25 1.50 0.00", "C -2.48 2.90 0.00", "C 1.16 -4.84 0.00", "C -0.17 -2.70 0.00", "C 1.12 -3.37 0.00", "C 0.00 0.00 0.00", "C 1.49 0.00 0.00", "C -0.74 1.29 0.00", "C -0.74 -1.29 0.00"], "landing_from_above": ["Nb 0.89 -1.52 1.45", "C -1.28 3.60 0.07", "C -0.17 2.70 0.04", "C 2.37 -2.66 -0.09", "C 3.63 -3.44 -0.01", "C 2.44 -1.19 -0.13", "C 2.45 1.22 -0.04", "C 3.77 0.70 -0.03", "C 1.11 3.37 0.01", "C 2.37 2.66 -0.01", "C 3.78 -0.68 -0.06", "C -3.47 0.72 0.01", "C -2.49 -2.91 -0.01", "C -1.30 -3.61 -0.02", "C -3.48 -0.72 -0.01", "C -2.28 -1.51 -0.03", "C -2.25 1.50 0.04", "C -2.48 2.91 0.07", "C 1.16 -4.87 0.01", "C -0.19 -2.71 -0.11", "C 1.12 -3.38 -0.08", "C 0.00 0.01 -0.11", "C 1.49 0.01 -0.13", "C -0.76 1.31 0.02", "C -0.76 -1.29 -0.12"], "top_of_the_path": ["Nb 0.45 -0.84 0.63", "C -1.27 3.58 0.04", "C -0.19 2.71 0.27", "C 2.45 -2.70 -0.35", "C 3.69 -3.47 -0.31", "C 2.58 -1.24 -0.46", "C 2.55 1.20 -0.37", "C 3.87 0.68 -0.37", "C 1.13 3.32 0.10", "C 2.40 2.63 -0.11", "C 3.88 -0.72 -0.41", "C -3.56 0.73 0.24", "C -2.46 -2.89 0.50", "C -1.22 -3.56 0.27", "C -3.65 -0.71 0.40", "C -2.52 -1.48 0.82", "C -2.36 1.54 0.19", "C -2.51 2.91 0.00", "C 1.23 -4.90 -0.16", "C -0.03 -2.81 0.09", "C 1.21 -3.47 -0.17", "C -0.90 0.38 1.61", "C 1.71 0.02 -0.56", "C -0.89 1.35 0.53", "C -1.55 -0.77 1.53"]}, "run_times": ["relaxation with r²SCAN+rVV10 in our DFT code (2 atoms): 4 s on 8 vCPUs (AMD EPYC).", "starting structures, relaxed by the learned potential PET-MAD-S 1.6 (70 atoms): 69 s on 4 vCPUs (AMD EPYC).", "r²SCAN+rVV10 relaxations in our DFT code, with searches for lower electronic states, 11 runs (70 to 71 atoms): 52 to 655 s each on 16 vCPUs (AMD EPYC, Intel Xeon).", "a search for resting places and paths, by the learned potential PET-MAD-S 1.6 (71 atoms): 744 s on 8 vCPUs (AMD EPYC).", "r²SCAN+rVV10 climbing elastic band in our DFT code, with a search for lower electronic states at its top, 2 runs (71 atoms): 1,127 to 2,462 s each on 16 vCPUs (AMD EPYC, AMD EPYC 9755).", "single points in our DFT code, with searches for lower electronic states, by r²SCAN+rVV10, rev-vdW-DF2, RPBE, 5 runs (1 to 71 atoms): 84 to 537 s each on 16 vCPUs (AMD EPYC, AMD EPYC 9755).", "HSE06+rVV10 single point in our DFT code, started from r²SCAN+rVV10's, with searches for lower electronic states, 2 runs (71 atoms): 23 to 34 s each on one H100.", "single points in our DFT code, with searches for lower electronic states, by r²SCAN+rVV10 (70 atoms): 136 s on 16 vCPUs (AMD EPYC).", "HSE06+rVV10 single point in our DFT code, started from r²SCAN+rVV10's, with searches for lower electronic states, 2 runs (1 to 70 atoms): 17 to 21 s each on one H200.", "r²SCAN+rVV10 relaxation of the solid metal in our DFT code (1 atoms): 16 s on 8 vCPUs (AMD EPYC)."]}